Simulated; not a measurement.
{"formula": "TiV2Ru", "space_group": "Immm", "property": "plasma frequency and Fermi velocity", "method": {"name": "r²SCAN", "program": "The DFT code and BoltzTraP2 26.3.1", "known_error": "In our tests on 28 metals, its plasma frequencies missed the measured ones by 13% in the median and were mostly too high, most of all in the magnets Fe and FeSn, at 1.7 and 2.6 times the measured."}, "notes": ["BoltzTraP2 interpolated the bands from 578 irreducible k-points. The sums over the Fermi surface are at 300 K, without spin–orbit coupling. The plasma frequency is Drude's, unscreened. All electrons are taken to have one mean free path λ, which isn't calculated. Correlations that make electrons heavier are left out."], "structure": {"cell": {"a": 3.01, "b": 4.148, "c": 8.911}, "sites": [["Ti", "2a", 0, 0, 0], ["V", "4j", 0.5, 0, 0.2582], ["Ru", "2c", 0.5, 0.5, 0]], "relaxed_in": "r²SCAN", "starting_structure": "a calculated one from the Alexandria database"}, "values": {"plasma_frequency_eV": 5.29, "rms_fermi_velocity_1e5_m_per_s": 5.19, "resistivity_times_mean_free_path_1e-16_ohm_m2": 9.47, "lowest_plasma_frequency_eV": 4.3, "highest_plasma_frequency_eV": 5.73, "resistivity_times_mean_free_path_along_best_axis_1e-16_ohm_m2": 7.7, "resistivity_times_mean_free_path_along_worst_axis_1e-16_ohm_m2": 15.7}, "ground_state": {"method": "r²SCAN", "program": "dft", "energy_above_hull_meV_per_atom": 17, "magnetic_order": "none"}, "notes_on_the_results": {"notes": ["The plasma frequency is 5.73 eV along b, 5.71 along a and 4.30 along c, with a root mean square of 5.29. On their own k-mesh, these sums have 0.55 states per eV and atom at the Fermi level.", "The resistivity times λ is 7.70 × 10⁻¹⁶ Ω m² along a, 8.11 along b and 15.7 along c, with a harmonic mean of 9.47."]}, "run_times": {"this_property": ["r²SCAN single point with band energies, 3 runs (4 atoms, 960 k-points): from 12 s (bands at 221 k-points) to 15 s (bands at 320 k-points) on 4 vCPUs (AMD EPYC), summing to 42 s.", "BoltzTraP2, band interpolation and Boltzmann transport, 2 runs (4 atoms, 5 bands): 10 s (221 irreducible k-points) and 10 s (578 irreducible k-points) on 4 vCPUs (AMD EPYC).", "Together these used 4.1 vCPU-minutes."]}}